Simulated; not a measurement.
{"series": "Loss of X from SiMe2X2 as a radical, in the gas", "what_changes": "the ligand X", "about": "These values are gathered from the members' own records, and the series may have further members that aren't given here. A pair of members is compared in the methods that have both. The methods disagree on it if two put it in opposite orders, each by more than any stated margin, and it's otherwise too close to tell if one is within that margin. Signs are counted likewise. A percentage is null where the mean size is within the margin. Agreement between methods doesn't show that they're right.", "quantities": [{"quantity": "the reaction's enthalpy at 298 K, in kJ/mol", "methods_and_checks": ["Single points, in Gaussian bases, on PBE0-D3(BJ) structures, with shared vibrational and spin–orbit terms. CCSD(T) is in a triple-zeta basis, with MP2's correction to quadruple zeta. A member may never have been made. The check that follows covers only the members that are marked as within it. On 36 measured main-group bond enthalpies (nearly all to H, halogens or alkyls, and none of them to Ga or In), ωB97M-V is off by a mean of 10 kJ/mol (3.1%), and passes the marks that were set beforehand."], "members": [{"member": "SiH2Me2 (X = H)", "note": "It's within the check.", "ωB97M-V": 395.3, "PBE0-D3(BJ)": 371.0, "r²SCAN-D4": 372.7, "ωB97M(2)": 393.8, "CCSD(T)": 391.6}, {"member": "SiMe2F2 (X = F)", "note": "It's within the check.", "ωB97M-V": 684.3, "PBE0-D3(BJ)": 654.3, "r²SCAN-D4": 665.3, "ωB97M(2)": 679.4, "CCSD(T)": 683.0}, {"member": "SiMe2Cl2 (X = Cl)", "note": "It's within the check.", "ωB97M-V": 489.6, "PBE0-D3(BJ)": 469.9, "r²SCAN-D4": 469.6, "ωB97M(2)": 483.8, "CCSD(T)": 476.1}, {"member": "SiMe2(NH2)2 (X = NH2, amido)", "ωB97M-V": 465.4, "PBE0-D3(BJ)": 438.2, "r²SCAN-D4": 428.5, "ωB97M(2)": 464.4, "CCSD(T)": 456.7}, {"member": "SiMe2(NMe2)2 (X = NMe2, dimethylamido)", "ωB97M-V": 406.5, "PBE0-D3(BJ)": 377.9, "r²SCAN-D4": 362.8, "ωB97M(2)": 407.1, "CCSD(T)": 402.9}, {"member": "SiMe2(OH)2 (X = OH, hydroxo)", "ωB97M-V": 565.3, "PBE0-D3(BJ)": 536.4, "r²SCAN-D4": 537.0, "ωB97M(2)": 564.4, "CCSD(T)": 561.9}, {"member": "SiMe2(OMe)2 (X = OMe, methoxo)", "ωB97M-V": 506.5, "PBE0-D3(BJ)": 472.9, "r²SCAN-D4": 469.4, "ωB97M(2)": 508.0, "CCSD(T)": 510.4}], "agreement": {"margin": 4.0, "all methods": {"on_each_member's_sign": {"agree": 7, "disagree": 0}, "on_each_pair's_order": {"agree": 19, "disagree": 1, "too_close_to_tell": 1}}, "PBE0-D3(BJ) against ωB97M-V": {"on_each_member's_sign": {"agree": 7, "disagree": 0}, "on_each_pair's_order": {"agree": 20, "disagree": 0, "too_close_to_tell": 1}, "mean_difference": -27.5, "mean_absolute_difference_as_percent_of_the_mean_size": 5.5, "mean_absolute_difference_in_changes_between_members_as_percent_of_their_mean_size": 4.5}, "r²SCAN-D4 against ωB97M-V": {"on_each_member's_sign": {"agree": 7, "disagree": 0}, "on_each_pair's_order": {"agree": 19, "disagree": 1, "too_close_to_tell": 1}, "mean_difference": -29.7, "mean_absolute_difference_as_percent_of_the_mean_size": 5.9, "mean_absolute_difference_in_changes_between_members_as_percent_of_their_mean_size": 10.0}, "ωB97M(2) against ωB97M-V": {"on_each_member's_sign": {"agree": 7, "disagree": 0}, "on_each_pair's_order": {"agree": 21, "disagree": 0}, "mean_difference": -1.71, "mean_absolute_difference_as_percent_of_the_mean_size": 0.5, "mean_absolute_difference_in_changes_between_members_as_percent_of_their_mean_size": 2.7}, "CCSD(T) against ωB97M-V": {"on_each_member's_sign": {"agree": 7, "disagree": 0}, "on_each_pair's_order": {"agree": 21, "disagree": 0}, "mean_difference": -4.33, "mean_absolute_difference_as_percent_of_the_mean_size": 1.1, "mean_absolute_difference_in_changes_between_members_as_percent_of_their_mean_size": 5.5}}}, {"quantity": "the length of the bond that breaks, in Å", "methods_and_checks": ["Relaxed in PBE0-D3(BJ), in the DFT code. On 33 measured gas-phase bond lengths, PBE0-D3(BJ) is off by a mean of 0.009 Å (0.5%), and passes the marks that were set beforehand."], "members": [{"member": "SiH2Me2 (X = H)", "PBE0-D3(BJ)": 1.491}, {"member": "SiMe2F2 (X = F)", "PBE0-D3(BJ)": 1.597}, {"member": "SiMe2Cl2 (X = Cl)", "PBE0-D3(BJ)": 2.06}, {"member": "SiMe2(NH2)2 (X = NH2, amido)", "PBE0-D3(BJ)": 1.721}, {"member": "SiMe2(NMe2)2 (X = NMe2, dimethylamido)", "PBE0-D3(BJ)": 1.725}, {"member": "SiMe2(OH)2 (X = OH, hydroxo)", "PBE0-D3(BJ)": 1.653}, {"member": "SiMe2(OMe)2 (X = OMe, methoxo)", "PBE0-D3(BJ)": 1.648}]}]}